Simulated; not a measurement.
{"formula": "PaHTeSe", "space_group": "R3m", "property": "relaxed structure and formation energy", "method": {"name": "r²SCAN+rVV10", "program": "dft", "known_error": "On compounds of Pa to Cm in our tests, with or without rVV10, it missed over 50 measured formation enthalpies by 0.07 to 0.08 eV per atom and 147 volumes by 2.2% on average. Its competing phases and elements may have used any of our builds. Put on one zero, their energies agreed within 0.13 meV per atom in nine of ten, but about one magnetic run in fifty ended in another state."}, "notes": ["A learned potential took the relaxation's first steps, and DFT finished it. No distortion of lower symmetry was looked for, except any that an order of spins or orbitals brings, so the crystal may be unstable against one.", "The values with spin–orbit coupling rest on a further run, with no atom moved. All the others leave it out. With Pa to Cm we haven't tested the coupling's effect on the formation energy against measurement, and it can differ much between functionals and between programs.", "The hull is built from a list of measured and predicted phases of these elements, in the same method. Most of those were relaxed by a learned potential and then loosely by DFT, which in a few left the potential's cell as it was.", "In our tests the cohesive energies of Th to Cm missed by up to 1 eV per atom.", "The formation energy leaves out zero-point energy, which matters with so much hydrogen.", "Our list of phases has no other structure of this formula, so none was compared.", "Few compounds of Pa have been made, so a missing competing phase is likelier than usual.", "Protactinium has no stable isotope, so this crystal is radioactive.", "Without spin–orbit coupling, a narrow gap in r²SCAN+rVV10 of a compound of Sb, Te, Hg or Tl can be too wide as well as too narrow.", "With spin–orbit coupling a gap in r²SCAN+rVV10 is usually too narrow, so it needn't be nearer the real one than the gap without."], "values": {"formation_energy_eV_per_atom": -1.111, "energy_above_hull_meV_per_atom": 0, "cohesive_energy_eV_per_atom": 4.71, "band_gap_eV": 1.08, "gap_is_direct": false, "least_direct_gap_eV": 1.37, "density_g_per_cm3": 7.75, "volume_Å3_per_atom": 23.48, "magnetic_order": "none", "formation_energy_with_spin_orbit_eV_per_atom": -1.138, "band_gap_with_spin_orbit_eV": 0.83, "least_direct_gap_with_spin_orbit_eV": 1.09, "dimensions_of_bonding": 2, "is_polar": true, "nearest_neighbours_Å": {"Pa–H": 2.28, "Pa–Se": 2.85, "H–Te": 3.01}, "neighbours": {"Pa": "3 H at 2.28 Å, 3 Se at 2.85 Å and 3 Te at 3.06 Å", "H": "3 Pa at 2.28 Å", "Te": "3 H at 3.01 Å and 3 Pa at 3.06 Å", "Se": "3 Pa at 2.85 Å"}, "shortest_distances_of_other_pairs_Å": {"Pa–Pa": 3.94}, "lowest_mixture_of_other_formulas": [{"formula": "PaHSe2", "space_group": "R3m", "share_of_atoms": 0.5, "formation_energy_eV_per_atom": -1.3, "structure_is_from": "Alexandria"}, {"formula": "PaHTe2", "space_group": "R3m", "share_of_atoms": 0.5, "formation_energy_eV_per_atom": -0.92, "structure_is_from": "OQMD"}], "energy_above_that_mixture_meV_per_atom": -1}, "structure": {"cell": {"a": 3.942, "c": 20.938}, "sites": [["Pa", "3a", 0, 0, 0], ["H", "3a", 0, 0, 0.3371], ["Te", "3a", 0, 0, 0.7646], ["Se", "3a", 0, 0, 0.5846]], "relaxed_in": "r²SCAN+rVV10", "before_relaxation": {"source": "a calculated one from the Alexandria database", "space_group": "R3m", "cell": {"a": 3.959, "c": 21.756}, "sites": [["Pa", "3a", 0, 0, 0], ["H", "3a", 0, 0, 0.3377], ["Te", "3a", 0, 0, 0.761], ["Se", "3a", 0, 0, 0.5875]]}}, "notes_on_the_results": {"notes": ["Through its 3 H, 3 Te and 3 Se, Pa shares faces with 6 Pa.", "The strongest bonds, judged by their lengths, form layers, and the shortest contact between those is Te–Se at 3.93 Å.", "The formation energy is relative to tetragonal Pa, H₂ molecules, trigonal Te and trigonal Se.", "The relaxed crystal is itself among the listed phases, one from Alexandria.", "No moments survive from a start with parallel spins.", "The band gap is indirect, from a point near k = (0.08, 0.08, 0) to a point near k = (0.34, 0.34, 0). The least direct gap lies at a point near k = (0.16, 0.16, 0). Here k is in the reciprocal axes of the conventional cell."]}, "run_times": {"relaxation_and_ground_state": ["The learned potential PET-MAD, first guess at the structure, which DFT may not use (4 atoms): 9 s on 4 vCPUs (Intel Xeon).", "r²SCAN+rVV10 single point, 2 runs (4 atoms): 5 s (64 k-points) and 8 s (108 k-points, spin-polarised) on 4 vCPUs (AMD EPYC).", "r²SCAN+rVV10 relaxation, 2 runs (4 atoms): 12 s (400 k-points, 3 steps) and 13 s (108 k-points, 8 steps) on 4 vCPUs (AMD EPYC).", "r²SCAN+rVV10 single point with band energies, 4 runs (4 atoms, 108 k-points): from 6 s (bands at 19 k-points) to 9 s (bands at 82 k-points) on 4 vCPUs (AMD EPYC), summing to 29 s.", "r²SCAN+rVV10+SOC single point with band energies (4 atoms, 64 k-points, bands at 11 k-points): 8 s on 4 vCPUs (AMD EPYC).", "r²SCAN+rVV10+SOC single point with band energies (4 atoms, 64 k-points, with a search for the band edges over many further k-points): 6 s on 16 vCPUs (AMD EPYC).", "Together these used 7.2 vCPU-minutes."]}}